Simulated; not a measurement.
{"formula": "Sr2MnZrSe5", "space_group": "Cmc2_1", "property": "Bader charges", "method": {"name": "r²SCAN+rVV10, with Bader's analysis of the density", "program": "our DFT code", "known_error": "In our tests on over 100 crystals, our DFT code's and VASP's mean charges of an element differed by 0.01 e in the median, and by about 0.3 e at most, in perchlorates, where our DFT code's match a calculation with all the electrons."}, "notes": ["Sites are numbered by element in the order of the structure's list, and are given only where an element's atoms differ by 0.05 e or more.", "A Bader charge is not an oxidation state: in a salt it's usually smaller, and in an alloy it also counts how the atoms share the space.", "Our own script averages the atoms' charges, and gives any maximum of the density on a bond between two like atoms of a non-metal or metalloid to those atoms.", "The remaining notes are on the crystal's structure and ground state.", "Without a U, the gap in r²SCAN+rVV10 of a compound with moments on an open d shell can be several times too narrow.", "r²SCAN+rVV10 can choose the wrong magnetic order, or give one to a crystal that really has none."], "structure": {"cell": {"a": 4.069, "b": 17.805, "c": 12.866}, "sites": [["Sr", "4a", 0, 0.1062, 0], ["Sr", "4a", 0, 0.1257, 0.365], ["Mn", "4a", 0, 0.4404, 0.2364], ["Zr", "4a", 0, 0.2098, 0.6571], ["Se", "4a", 0, 0.0594, 0.6255], ["Se", "4a", 0, 0.2826, 0.0155], ["Se", "4a", 0, 0.3028, 0.3023], ["Se", "4a", 0, 0.3575, 0.6768], ["Se", "4a", 0, 0.5017, 0.4056]], "relaxed_in": "r²SCAN+rVV10", "starting_structure": "a calculated one from the Alexandria database"}, "values": {"mean_charges_e": {"Sr": 1.52, "Mn": 1.07, "Zr": 2.06, "Se": -1.23}, "charges_of_unlike_sites_e": {"Se1": -1.14, "Se2": -1.23, "Se3": -1.22, "Se4": -1.29, "Se5": -1.3}, "mean_basin_volumes_Å3": {"Sr": 19.2, "Mn": 14.1, "Zr": 13.8, "Se": 33.4}}, "ground_state": {"method": "r²SCAN+rVV10", "program": "our DFT code", "energy_above_hull_meV_per_atom": 22, "magnetic_order": "antiferromagnetic"}, "run_times": {"this_property": ["Our DFT code, r²SCAN+rVV10 single point with Bader charges (36 atoms, 48 k-points, spin-polarised): 5.4 min on 16 vCPUs (AMD EPYC)."]}}